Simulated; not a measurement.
{"formula": "Cu2MgSiS4", "space_group": "I-42m", "property": "Seebeck coefficient against doping and temperature", "of": {"carriers": "electrons"}, "method": {"name": "Boltzmann equation at a constant relaxation time, on r²SCAN's bands with spin–orbit coupling", "program": "The DFT code and BoltzTraP2 26.3.1", "known_error": "In our only tests with gaps over 1 eV in r²SCAN, on three oxides and TiCoSb, whose gaps reach 2.2 eV, it fell short of all 14 measured coefficients, typically by a third."}, "notes": ["BoltzTraP2 interpolated the bands from 139 k-points that symmetry leaves distinct, and misses further points near the edges by about 2 meV.", "Each mass is that of one parabolic band with as many electrons and the same conductivity or Seebeck coefficient.", "The values without an axis are for grains of all orientations side by side.", "While one sign of carrier conducts, the coefficient depends on how the relaxation time changes with energy, and not on its length. The second set of values has scattering in proportion to the density of states, which in doped crystals missed measurements by more, nearly always falling short, and sometimes had the wrong sign.", "Doping only moves the Fermi level in the static crystal's bands, which is crude at 10²¹ per cm³. Phonon drag and polarons are left out, and whether the crystal can be so doped or so heated isn't calculated.", "The remaining notes are on the crystal's structure and ground state.", "r²SCAN puts Cu's and Ag's filled d levels too high, so such a compound's gap is typically 0.6 to 1.1 eV too narrow, and can close."], "structure": {"cell": {"a": 5.391, "c": 10.228}, "sites": [["Cu", "4d", 0, 0.5, 0.25], ["Mg", "2a", 0, 0, 0], ["Si", "2b", 0, 0, 0.5], ["S", "8i", 0.2249, 0.2249, 0.3742]], "relaxed_in": "r²SCAN", "starting_structure": "a calculated one from the Open Quantum Materials Database"}, "values": {"net_doping_per_cm3": [1e+18, 1e+19, 1e+20, 1e+21], "seebeck_coefficient_microvolt_per_K": {"300 K": [-333, -152, -56, -65], "600 K": [-444, -256, -139, -113], "900 K": [-564, -373, -228, -149]}, "seebeck_coefficient_with_scattering_by_density_of_states_microvolt_per_K": {"300 K": [-279, -106, 15, 1], "600 K": [-366, -175, -18, 18], "900 K": [-434, -240, -67, 13]}, "seebeck_coefficient_by_axis_microvolt_per_K": {"a": {"300 K": [-334, -153, -55, -63], "600 K": [-443, -255, -134, -114], "900 K": [-560, -369, -223, -153]}, "c": {"300 K": [-330, -149, -62, -69], "600 K": [-446, -259, -154, -111], "900 K": [-574, -383, -239, -139]}}, "conductivity_over_relaxation_time_1e18_per_ohm_m_s": {"300 K": [0.093, 0.9, 6.5, 40], "600 K": [0.08, 0.77, 5.9, 38], "900 K": [0.061, 0.59, 5.0, 35]}, "conductivity_over_relaxation_time_by_axis_1e18_per_ohm_m_s": {"a": {"300 K": [0.1, 1.0, 7.3, 40], "600 K": [0.088, 0.85, 6.5, 38], "900 K": [0.067, 0.65, 5.4, 36]}, "c": {"300 K": [0.073, 0.7, 4.8, 41], "600 K": [0.062, 0.59, 4.7, 36], "900 K": [0.049, 0.48, 4.1, 31]}}, "fermi_level_above_the_conduction_band_bottom_eV": {"300 K": [-0.03, 0.04, 0.22, 0.43], "600 K": [-0.13, 0.0, 0.18, 0.4], "900 K": [-0.27, -0.09, 0.11, 0.37]}, "conductivity_mass_in_electron_masses": {"300 K": [0.3, 0.31, 0.44, 0.7], "600 K": [0.35, 0.37, 0.48, 0.75], "900 K": [0.46, 0.48, 0.56, 0.82]}, "seebeck_mass_in_electron_masses": {"300 K": [0.29, 0.29, 0.41, 2.2], "600 K": [0.34, 0.36, 0.59, 2.1], "900 K": [0.58, 0.6, 0.87, 2.0]}, "highest_power_factor_over_relaxation_time_1e10_W_per_m_K2_s": {"300 K": 17, "600 K": 48, "900 K": 76}, "doping_at_that_power_factor_per_cm3": {"300 K": 1e+21, "600 K": 1e+21, "900 K": 1e+21}, "seebeck_coefficient_at_that_power_factor_microvolt_per_K": {"300 K": -65, "600 K": -113, "900 K": -149}, "with_a_coefficient_of_at_least_100_microvolt_per_K": {"highest_power_factor_over_relaxation_time_1e10_W_per_m_K2_s": {"300 K": 2.1}, "doping_at_that_power_factor_per_cm3": {"300 K": 1e+19}, "seebeck_coefficient_at_that_power_factor_microvolt_per_K": {"300 K": -134}}, "gap_of_these_bands_eV": 2.1}, "ground_state": {"method": "r²SCAN", "program": "dft", "energy_above_hull_meV_per_atom": 3, "magnetic_order": "none"}, "notes_on_the_results": {"notes": ["The bands have a gap of 2.10 eV, against a gap of 2.12 eV without spin–orbit coupling.", "Within 0.3 eV of their bottom, the conduction bands have minima at Γ (one valley) and at Γ (one valley, 0.23 eV higher).", "The highest power factor is sought among the dopings of 10¹⁷ to 10²¹ per cm³ that give the coefficient the carriers' own sign, and leave the Fermi level within 0.5 eV of the gap. At 300, 600 and 900 K it is still rising at one of those limits. At 300 K its coefficient is under 100 μV/K in size, so the carriers' own conduction of heat would leave a poor thermoelectric."]}, "run_times": {"this_property": ["r²SCAN+SOC single point with band energies, 3 runs (8 atoms, 75 k-points): from 9 s (bands at 30 k-points) to 17 s (bands at 109 k-points) on 16 vCPUs (AMD EPYC), summing to 36 s.", "BoltzTraP2, band interpolation and Boltzmann transport (8 atoms, 18 bands, 139 irreducible k-points): 8 s on 4 vCPUs (Intel Xeon).", "BoltzTraP2, band interpolation and search for valleys (8 atoms, 18 bands, 139 irreducible k-points): 3 s on 4 vCPUs (Intel Xeon).", "Together these used 10 vCPU-minutes."]}}